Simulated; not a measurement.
{"formula": "CrTiSnO6", "space_group": "P4_2nm", "property": "band gap", "method": {"name": "HSE06, without phonons or spin–orbit coupling, but for the values that name the coupling", "program": "dft", "known_error": "In our tests on 44 magnetic insulators of 3d metals, HSE06 missed the measured gap, mostly an edge of absorption, by 0.7 eV on average, and was usually too wide."}, "notes": ["HSE06 can hold up moments and open a false gap in a compound that is really a metal, as many with one d electron or a mixed valence are.", "That is with the moments along c, and is only an estimate, since a magnet's band edges may be other states in the two methods.", "The remaining notes are on the crystal's structure and ground state.", "r²SCAN+U can choose the wrong magnetic order, or give one to a crystal that really has none."], "caution": "The crystal's structure or ground state is in some doubt; see the notes after the results.", "values": {"band_gap_eV": 1.89, "gap_type": "direct", "valence_top_at": "Γ", "conduction_bottom_at": "Γ", "least_direct_gap_eV": 1.89, "band_gap_with_spin_orbit_eV": 1.89, "sizes_of_the_largest_moments_within_atomic_spheres_μB": {"Cr": 1.74}}, "structure": {"cell": {"a": 4.584, "c": 9.134}, "sites": [["Cr", "2a", 0, 0, 0], ["Ti", "2a", 0, 0, 0.3295], ["Sn", "2a", 0, 0, 0.6675], ["O", "4c", 0.1868, 0.1868, 0.166], ["O", "4c", 0.1991, 0.1991, 0.8433], ["O", "4c", 0.2078, 0.2078, 0.4952]], "relaxed_in": "r²SCAN+U (U = 1 eV on Cr and 1.4 eV on Ti)", "starting_structure": "a calculated one from the Alexandria database"}, "ground_state": {"method": "r²SCAN+U", "program": "dft", "energy_above_hull_meV_per_atom": 67, "band_gap_eV": 0.54, "band_gap_with_spin_orbit_eV": 0.54, "magnetic_order": "ferromagnetic", "kind_of_order_is_decided_in_this_method": false}, "notes_on_the_results": {"notes": ["Both edges belong to the majority spin.", "Spin–orbit coupling doesn't change the gap in r²SCAN+U on this structure, and so is taken not to change HSE06's.", "The remaining notes are on the crystal's structure and ground state.", "The magnetic order is undecided, since the lowest states are too close to rank with confidence.", "The gap depends on the order: in r²SCAN+U and on the same k-points, another state, with opposed spins and no net moment, has a gap that is 0.28 eV wider."]}, "run_times": {"this_property": ["HSE06 single point with band energies (18 atoms, 75 k-points, bands at 5 k-points, spin-polarised): 72 s on 16 vCPUs (AMD EPYC)."]}}